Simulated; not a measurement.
{"formula": "Ag6F5", "space_group": "C2/m", "property": "orbital make-up of the electronic states", "method": {"name": "r²SCAN, with Löwdin's projections of the states", "program": "our DFT code", "known_error": "In our tests on 61 crystals, our DFT code and VASP agreed within 0.05 eV on a centre and 1 point on a share nine times in ten, but another choice of orbitals often changes a share by 10 to 60% of itself, and typically moves a centre by 0.1 eV, or by 0.3 for an early metal's d and 0.7 for a metal's p."}, "notes": ["Our DFT code projects the states on free atoms' orbitals, made orthogonal by Löwdin's method, and our own script averages over energy, so counts and shares are approximate.", "A shell's centre is the mean energy of the middle 80% of its filled states, over all its element's atoms, and its marks are the means around their 10% and 90% points. Its count includes its share of the bonds, so a formally empty shell has one too.", "What a shell has below the lowest energy that is counted, as in the 2s bands of N, O and F, is left out, so its count can be short.", "Energies are from the Fermi level, and states are counted down to −12 eV. A shell may have gaps between its marks, so its centre is a mean and needn't be a level. Weight in a distant band can pull a mark far out, and the centre too.", "Densities of states are of both spins, and are converged to about 5%, except beside narrow peaks and in dips. Those at the Fermi level are averaged over about 0.1 eV, so beside a steep edge they take in its tail."], "caution": "Some of these results are doubtful; see the notes after them.", "structure": {"cell": {"a": 5.94, "b": 10.258, "c": 5.503, "beta": 109.35}, "sites": [["Ag", "4i", 0.2992, 0, 0.7537], ["Ag", "8j", 0.2059, 0.3593, 0.715], ["F", "2a", 0, 0, 0], ["F", "4g", 0, 0.2906, 0], ["F", "4h", 0, 0.1541, 0.5]], "relaxed_in": "r²SCAN", "starting_structure": "a calculated one from the Alexandria database"}, "values": {"filled_shells": {"Ag 4d": {"electrons_per_atom": 9.9, "centre_eV": -2.66, "lower_mark_eV": -4.6, "upper_mark_eV": -1.5}, "F 2p": {"electrons_per_atom": 5.7, "centre_eV": -4.52, "lower_mark_eV": -5.8, "upper_mark_eV": -1.7}}, "states_at_the_fermi_level_per_eV_per_atom": 0.14, "mean_states_per_eV_per_atom_in_ranges_from_the_fermi_level": {"−1.5 to 0 eV": 0.49, "−0.3 to 0 eV": 0.12, "0 to 0.3 eV": 0.16, "0 to 1.5 eV": 0.066}, "shares_at_the_fermi_level_percent": {"F 2p": 27, "Ag 4d": 19, "the rest": 54}, "states_at_the_fermi_level_per_eV_per_atom_of_its_element": {"Ag 4d": 0.048, "F 2p": 0.085}}, "ground_state": {"method": "r²SCAN", "program": "our DFT code", "energy_above_hull_meV_per_atom": 19, "magnetic_order": "none"}, "notes_on_the_results": {"notes": ["Within 1.5 eV of the Fermi level the density of states, per eV and atom and averaged over about 0.1 eV, is highest (1.79) at the lower end of that range. Within 1.5 eV of the Fermi level it is lowest (0.003) at +0.90 eV.", "The rest of the states lies in shells that aren't named, such as most elements' outer s, or in no orbital, as between the atoms. At the Fermi level it is so large that the named shells are a poor description. Most metals' empty p shells aren't projected on, so their neighbours' counts and shares take in part of that weight."]}, "run_times": {"this_property": ["Our DFT code, r²SCAN single point with density of states (11 atoms, 7×7×7 k-mesh, 2,548-point k-mesh for the density of states): 40 s on 16 vCPUs (AMD EPYC)."]}}